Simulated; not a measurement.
{"formula": "PbZrO3", "space_group": "I4/mcm", "property": "refractive index and optical absorption", "method": {"name": "r²SCAN by independent particles, moved to HSE06's gap, without excitons, local fields, phonons or spin–orbit coupling", "program": "dft", "known_error": "In our tests on 54 crystals with direct gaps over 1.2 eV, it missed the refractive index measured below the gap by 3% on average, while Abbe numbers were about a quarter too high, and absorption near the edge was often only half the measured."}, "notes": ["If p, d or f levels of Pb form a band edge, spin–orbit coupling mixes them, which can shrink the spread between polarisations.", "The onsets share the error of HSE06's gap. In our tests on 56 compounds of Tl, Pb or Bi, HSE06 without spin–orbit coupling missed the measured gap by 0.5 eV on average, and was usually too wide.", "Coordinates of k are in the reciprocal axes of the conventional cell.", "The remaining notes are on the crystal's structure and ground state.", "The gap in r²SCAN is typically 20 to 30% too narrow, by our tests.", "With spin–orbit coupling a gap in r²SCAN is usually too narrow, so it needn't be nearer the real one than the gap without."], "caution": "Some of these results are doubtful; see the notes after them.", "values": {"refractive_index_at_long_wavelengths": 2.39, "electronic_permittivity": 5.69, "refractive_index_at_589_nm": 2.48, "refractive_index_at_589_nm_by_polarisation": {"across c": 2.48, "along c": 2.5}, "birefringence_at_long_wavelengths": 0.03, "birefringence_at_589_nm": 0.024, "abbe_number": 19, "onset_of_direct_absorption_at_1_per_μm_eV": 3.33, "onset_above_band_gap_eV": 0.21, "onset_of_direct_absorption_at_10_per_μm_eV": 4.46, "direct_absorption_at_589_nm_per_μm": 0, "efficiency_of_an_ideal_solar_cell_0.5_μm_thick_by_direct_absorption_percent": 1.9}, "measured": ["Measured on PbZrO3 (Pbam): electronic permittivity 4.8.", "Measured on PbZrO3 (Pbam): refractive index 2.2 (at 589 nm, greatest principal value).", "Measured on PbZrO3 (Pbam): refractive index 2.16 (at 589 nm, least principal value).", "Measured on PbZrO3 (Pbam): refractive index 2.18 (at 589 nm, middle principal value)."], "structure": {"cell": {"a": 5.807, "c": 8.388}, "sites": [["Pb", "4b", 0, 0.5, 0.25], ["Zr", "4c", 0, 0, 0], ["O", "4a", 0, 0, 0.25], ["O", "8h", 0.1956, 0.6956, 0]], "relaxed_in": "r²SCAN", "starting_structure": "a calculated one from the Open Quantum Materials Database"}, "ground_state": {"method": "r²SCAN", "program": "dft", "energy_above_hull_meV_per_atom": 56, "magnetic_order": "none"}, "notes_on_the_results": {"notes": ["Every transition is moved up by 0.58 eV, which makes the least direct gap 3.32 eV, as in HSE06. The band gap in HSE06 is 3.12 eV, and without phonons nothing is absorbed between the two.", "The transition across r²SCAN's least direct gap, at the zone-boundary point k = (0.5, 0.5, 0), is allowed: its Kane energy 2|p|²/m is 2.95 eV, as a mean over polarisations (4.4 across c and 0.00 along c).", "Some polarisation reaches 1 per μm at 3.32 eV, and at 4.20 eV all of them do, a spread of 0.87 eV. By axis, it is first reached at 3.32 eV across c and 4.20 eV along c.", "Up to 10 eV, the mean ε₂, smoothed, has peaks of 9.7 at 5.8 eV and 10 at 6.8 eV.", "Sunlight (AM1.5G) offers 1.3 mA/cm² above the band gap of 3.12 eV, of which a film 500 nm thick on a mirror, with no reflection at its front, absorbs 0.7 by direct transitions. With only the radiative loss of a perfect absorber with that gap, a film's efficiency would be 1.9%.", "Spin–orbit coupling, which is left out, narrows the least direct gap by 0.34 eV, and may move the onsets by as much. A solar cell's efficiency could be far from this one.", "The remaining notes are on the crystal's structure and ground state.", "Another structure of this formula, a measured one (COD 2003071) in space group Pbam, lies 22 meV per atom below the crystal."]}, "run_times": {"this_property": ["HSE06 single point with band energies (10 atoms, 75 k-points, bands at 3 k-points): 12 s on 16 vCPUs (AMD EPYC).", "r²SCAN single point with independent-particle optics, 2 runs (10 atoms, 5×5×5 k-mesh): 8 s (1 k-point for the optics, 27 empty bands) and 75 s (41 empty bands) on 4 vCPUs (Intel Xeon).", "Together these used 8.7 vCPU-minutes."]}}